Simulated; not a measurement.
{"formula": "Ba4Ge3S9Cl2", "space_group": "P6_3", "property": "band gap under pressure", "method": {"name": "r²SCAN+rVV10, from cells of slightly less and more volume with the shape and atoms relaxed, at 0 K", "program": "dft", "known_error": "In our tests of r²SCAN on nine mostly stiff crystals without moments, the gap's dE/d ln V was on average 1.0 eV from the measured one and its dE/dP 7 meV per GPa, though a soft crystal's error per GPa can be many times that."}, "notes": ["The remaining notes are on the crystal's structure and ground state.", "The gap in r²SCAN+rVV10 is typically 20 to 30% too narrow, by our tests."], "caution": "Some of these results are doubtful; see the notes after them.", "structure": {"cell": {"a": 9.787, "c": 12.058}, "sites": [["Ba", "2b", "1/3", "2/3", 0], ["Ba", "6c", 0.076, 0.3294, 0.6836], ["Ge", "6c", 0.1154, 0.4459, 0.3524], ["S", "6c", 0.0707, 0.7535, 0.9393], ["S", "6c", 0.0863, 0.4241, 0.1738], ["S", "6c", 0.1147, 0.6635, 0.4164], ["Cl", "2a", 0, 0, 0.2196], ["Cl", "2b", "1/3", "2/3", 0.7411]], "relaxed_in": "r²SCAN+rVV10", "starting_structure": "a measured one from the Crystallography Open Database"}, "values": {"gap_slope_with_pressure_meV_per_GPa": null, "gap_slope_with_log_volume_eV": null, "least_direct_gap_slope_with_log_volume_eV": 0.33, "hydrostatic_bulk_modulus_GPa": 28.9}, "ground_state": {"method": "r²SCAN+rVV10", "program": "dft", "energy_above_hull_meV_per_atom": 0, "band_gap_eV": 3.05, "magnetic_order": "none"}, "notes_on_the_results": {"notes": ["With 2% less and more volume (steps of 0.02 in ln V), and the shape and atoms relaxed, the pressure changes by +0.61 and −0.55 GPa, which is a bulk modulus of 28.9 GPa. Each 1% of volume changes a by 0.36% and c by 0.28%.", "The r²SCAN+rVV10 gap changes by −8 meV when squeezed and by −1 meV when stretched. Those make no single slope, as the top of the valence bands moves to another k-point when squeezed. The squeezed side alone gives a dE/d ln V of 0.38 eV and the stretched side −0.04, and neither counts as a result.", "The least direct gap changes by −7 meV when squeezed and by +6 meV when stretched, so its dE/d ln V is 0.33 eV and its dE/dP is −11.3 meV per GPa.", "A slope of under 1 eV in the volume is within the method's error, so even its sign is unsure."]}, "run_times": {"this_property": ["r²SCAN+rVV10 relaxation in a fixed cell, 5 runs (36 atoms, 48 k-points): from 24 s (1 step) to 68 s (5 steps) on 16 vCPUs (AMD EPYC), summing to 3.5 min.", "r²SCAN+rVV10 single point with band energies, 3 runs (36 atoms, 18 k-points): from 31 s (bands at 29 k-points) to 45 s (bands at 28 k-points) on 16 vCPUs (AMD EPYC), summing to 1.9 min.", "Together these used 86 vCPU-minutes."]}}